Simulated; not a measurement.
{"formula": "Mn3VS8", "space_group": "P6_3mc", "property": "Bader charges", "method": {"name": "r²SCAN, with Bader's analysis of the density", "program": "our DFT code", "known_error": "In our tests on over 100 crystals, our DFT code's and VASP's mean charges of an element differed by 0.01 e in the median, and by about 0.3 e at most, in perchlorates, where our DFT code's match a calculation with all the electrons."}, "notes": ["Sites are numbered by element in the order of the structure's list, and are given only where an element's atoms differ by 0.05 e or more.", "A Bader charge is not an oxidation state: in a salt it's usually smaller, and in an alloy it also counts how the atoms share the space.", "Our own script averages the atoms' charges, and gives any maximum of the density on a bond between two like atoms of a non-metal or metalloid to those atoms.", "Electrons between the atoms, as in an electride, count as an atom's unless the density has a maximum there.", "The remaining notes are on the crystal's structure and ground state.", "Without a U, r²SCAN can turn an insulating sulfide or selenide with moments into a metal, as r²SCAN did GaV₄S₈ in our tests, though most such metals had no gap in HSE06 either.", "r²SCAN can give a metal moments that are too large, or that the real one lacks, and can choose the wrong order."], "caution": "The crystal's structure or ground state is in some doubt; see the notes after the results.", "values": {"mean_charges_e": {"Mn": 1.33, "V": 1.6, "S": -0.7}, "charges_of_unlike_sites_e": {"S1": -0.67, "S2": -0.66, "S3": -0.75, "S4": -0.68}, "mean_basin_volumes_Å3": {"Mn": 9.1, "V": 9.1, "S": 22.6}}, "structure": {"cell": {"a": 6.82, "c": 10.769}, "sites": [["Mn", "6c", 0.1695, 0.8305, 0], ["V", "2b", "1/3", "2/3", 0.2713], ["S", "2a", 0, 0, 0.1163], ["S", "2b", "1/3", "2/3", 0.8802], ["S", "6c", 0.1635, 0.8365, 0.3779], ["S", "6c", 0.4907, 0.5093, 0.1256]], "relaxed_in": "r²SCAN", "starting_structure": "a calculated one from the Alexandria database"}, "ground_state": {"method": "r²SCAN", "program": "our DFT code", "energy_above_hull_meV_per_atom": 70, "magnetic_order": "ferromagnetic"}, "notes_on_the_results": {"notes": ["The remaining notes are on the crystal's structure and ground state.", "The V ions lie on a symmetry axis and, by a rough count from the net moment, may have their d level partly filled, and no run started from a Jahn–Teller distortion that alternates from ion to ion. So r²SCAN could have missed a gap that needs such a distortion, or an order of the orbitals or charges."]}, "run_times": {"this_property": ["Our DFT code, r²SCAN single point with Bader charges (24 atoms, 320 k-points, spin-polarised): 91 s on 16 vCPUs (AMD EPYC)."]}}